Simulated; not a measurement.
{"material": "amorphous Hf₅₂Al₃₅Ti₁₃ oxide", "family": "amorphous high-κ oxides", "design": {"base": "Hf", "second": "Ti", "second_percent": 13, "third": "Al", "third_percent": 35, "fourth": null, "fourth_percent": 0, "nitrogen": 0}, "nominal_atomic_percent": {"Al": 12.39, "Hf": 18.41, "O": 64.6, "Ti": 4.6}, "method": "The learned potential PET-MAD-S 1.6 cooled 6 melts of about 98 atoms (starting temperature 3900 to 4400 K) at 86 to 96 K/ps, with its pressure corrected to DFT's, to 45% of their starting temperature, and then to 300 K in a few ps. r²SCAN+rVV10 then relaxed each glass's atoms and volume at 0 K. Springs kept the hot anions from pairing. So fast a quench leaves more disorder than a real glass has, and the composition may really crystallise or unmix. VASP then calculated the cells in r²SCAN+rVV10 at one k-point, without spin. A cell counts as relaxed if no force is over 0.15 eV/Å. A learned potential proposes how the ions follow a strain or a field, and directions in which it slides are pinned. That can leave one cell's modulus a fifth too high. The moduli are Voigt's averages, an upper bound. Neighbours are counted within 1.32 times the cation's usual distance to its three nearest anions, and their means are over the cations. The mean bond length averages each kind of bond's median. The formation energy is from the elements' crystals and molecules, whose runs had their own cutoff and k-meshes, with no correction. The electrons' responses are plain r²SCAN's. The spectrum is of independent electrons on a finer mesh, with the empty bands raised by HSE06's shift. Tauc's line is fitted where α is 30,000 to 200,000 per cm, and no gap is given where it ends well below the cells' lowest transitions. The index is at 633 nm, from ε∞ in a finite field, with that spectrum's dispersion.", "check_against_measurements": {"summary": "Against measurements on dense films and bulk glasses of oxides and oxynitrides, this method's mean error, and its root-mean-square error in a change, were: density 1% low and 5% (45 cases); Young's modulus 18% low and 21% (29 cases); index 1% high and 3% (34 cases); dielectric constant κ 3% low and 37% (76 cases); Tauc gap 13% low and 23% (31 cases, and 1 with no value). Over amorphous materials of all sorts, they were 1% high and 2% for 50 bond lengths, and 1% high and 13% for 53 coordination numbers. No formation energy or thermal conductivity was compared.", "properties": {"density": {"bar": "met", "least_change_taken_as_resolved": "12%"}, "Young's modulus": {"bar": "missed, with an error in a change of 21% (23% among films), against a bar of 11% and 64% for predicting no change", "least_change_taken_as_resolved": "26%"}, "refractive index": {"bar": "missed, with an error in a change of 4.1% among films, against a bar of 3.5% and 19% for predicting no change", "least_change_taken_as_resolved": "7%"}, "dielectric constant κ": {"bar": "missed, with an error in a change of 37% (45% among films), against a bar of 15% and 90% for predicting no change", "least_change_taken_as_resolved": "57%"}, "Tauc gap": {"bar": "missed, with an error in a change of 23%, against a bar of 9% and 39% for predicting no change", "least_change_taken_as_resolved": "26%"}, "mean bond length": {"bar": "missed, with an error in a change of 2.7% among films, against a bar of 2% and 22% for predicting no change", "least_change_taken_as_resolved": "4%"}, "mean coordination number": {"bar": "missed, with an error in a change of 13% (15% among films), against a bar of 10% and 69% for predicting no change", "least_change_taken_as_resolved": "17%"}}}, "density_g_per_cm3": {"mean": 7.094, "standard_error": 0.049, "cells": 6}, "youngs_modulus_gpa": {"mean": 152.909, "standard_error": 9.201, "cells": 6}, "refractive_index": {"mean": 2.032, "standard_error": 0.003, "cells": 4}, "static_dielectric_constant": {"mean": 18.005, "standard_error": 0.603, "cells": 4}, "tauc_gap_ev": {"mean": 4.176, "standard_error": 0.101, "cells": 4}, "mean_coordination": {"mean": 5.802, "standard_error": 0.028, "cells": 6}, "mean_bond_length_angstrom": {"mean": 2.01, "standard_error": 0.004, "cells": 6}, "formation_energy_ev_per_atom": {"mean": -3.512, "standard_error": 0.003, "cells": 6}, "reuss_lower_bound_on_youngs_modulus_gpa": 138.935, "neighbours": {"Al": {"O": {"number": 4.819, "median_distance_angstrom": 1.819}}, "Hf": {"O": {"number": 6.565, "median_distance_angstrom": 2.12}}, "O": {"Al": {"number": 0.918, "median_distance_angstrom": 1.819}, "Hf": {"number": 1.876, "median_distance_angstrom": 2.12}, "Ti": {"number": 0.384, "median_distance_angstrom": 1.927}}, "Ti": {"O": {"number": 5.37, "median_distance_angstrom": 1.927}}}, "spectrum": {"note": "Near and below the gap it includes the defect states that so fast a quench leaves.", "photon_energy_ev": [3.2, 3.7, 4.2, 4.7, 5.2, 5.7, 6.2, 6.7, 7.2], "epsilon_2": [0.0, 0.0, 0.0, 0.088, 0.565, 1.125, 1.458, 1.803, 2.616]}, "notes_on_the_results": {"remarks": ["HSE06's highest filled and lowest empty levels at Γ, which may be a defect's, lie 4.50, 4.32, 4.48, 4.50 eV apart in the cells. It puts the six levels on each side of the gap 1.27 eV further apart, on average, than r²SCAN does.", "Tauc's line is fitted to the cells' mean r²SCAN spectrum of independent electrons, raised by that much, where α is 30,000 to 200,000 cm⁻¹. α first reaches 10,000 cm⁻¹ at 4.75 eV and 100,000 cm⁻¹ at 5.45 eV.", "The cells' own indices are 2.027, 2.041, 2.033, 2.027, and those cells' mean density is 7.119 g/cm³."]}, "run_times": ["melt and quench on the learned potential PET-MAD-S 1.6 (with VASP's single points, to correct its pressure), 6 runs (96 to 99 atoms): 5,715 to 6,607 s each on 4 vCPUs (AMD EPYC, Intel Xeon).", "r²SCAN+rVV10 relaxation in VASP, 6 runs (96 to 99 atoms): 305 to 5,343 s each on 16 vCPUs (AMD EPYC, Intel Xeon).", "r²SCAN response to a field in VASP, 4 runs (96 to 99 atoms): 705 to 1,141 s each on 16 vCPUs (AMD EPYC, Intel Xeon).", "r²SCAN+rVV10 force constants in VASP, 4 runs (96 to 99 atoms): 689 to 1,286 s each on 16 vCPUs (AMD EPYC, Intel Xeon).", "r²SCAN+rVV10 elastic constants in VASP, 6 runs (96 to 99 atoms): 927 to 1,545 s each on 16 vCPUs (AMD EPYC, Intel Xeon).", "HSE06 levels in VASP, 4 runs (96 to 99 atoms): 115 to 273 s each on 16 vCPUs (AMD EPYC, Intel Xeon).", "r²SCAN optical spectrum in VASP, 4 runs (96 to 99 atoms): 536 to 832 s each on 16 vCPUs (AMD EPYC, Intel Xeon)."]}